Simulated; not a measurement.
{"formula": "Pb3SnI2Br6", "space_group": "C2/m", "property": "Mössbauer parameters", "of": {"nucleus": "119Sn"}, "method": {"name": "r²SCAN+rVV10", "program": "dft", "known_error": "In our tests its isomer shifts missed 27 measured ones by 0.12 mm/s on average, and its splittings were typically a quarter off, and too large for tin(II)."}, "notes": ["The parameters are for atoms at rest. Velocities are for the γ ray of 23.87 keV. The splitting has the sign of eQVzz, for the excited level's tabulated quadrupole moment Q of −132 mb (Stone, IAEA, INDC(NDS)-0833, 2021).", "The isomer shift is against CaSnO₃ or SnO₂, from the density at the nucleus by a straight line that is fitted to the measured shifts of 27 sites. How well it ranks similar crystals hasn't been tested.", "Spin–orbit coupling is left out, which can move the gradients at and beside Pb, Sn and I. In our tests it moved some heavy elements' by next to nothing, and Bi's in Bi₂Se₃ by over half.", "The remaining notes are on the crystal's structure and ground state.", "Without spin–orbit coupling, the gap in r²SCAN+rVV10 of a halide of Tl or Pb is typically about 10% too narrow.", "With spin–orbit coupling a gap in r²SCAN+rVV10 is usually too narrow, so it needn't be nearer the real one than the gap without."], "values": {"sites": {"Sn": {"isomer_shift_mm_per_s": 4.23, "quadrupole_splitting_mm_per_s": 0.22, "Vzz_1e21_V_per_m2": -2.56, "asymmetry": 0.49, "Vzz_axis": "at 22° to its shortest bond (to Br)"}}}, "structure": {"cell": {"a": 15.341, "b": 8.689, "c": 6.849, "beta": 93.51}, "sites": [["Pb", "2a", 0, 0, 0], ["Pb", "4f", 0.25, 0.25, 0.5], ["Sn", "2d", 0, 0.5, 0.5], ["I", "4i", 0.1798, 0, 0.7924], ["Br", "4i", 0.3315, 0, 0.2607], ["Br", "8j", 0.0779, 0.2574, 0.2539]], "relaxed_in": "r²SCAN+rVV10", "starting_structure": "a calculated one from the Alexandria database"}, "ground_state": {"method": "r²SCAN+rVV10", "program": "dft", "energy_above_hull_meV_per_atom": 62, "magnetic_order": "none"}, "notes_on_the_results": {"notes": ["By Löwdin's projections, Sn's valence shell holds 1.97 s and 1.42 p electrons, of which the p orbital along the axis of Vzz holds 0.49 electrons, and the two across it 0.46 each on average. These counts move charge from anions to cations, so they compare only between sites with like neighbours, and to about 0.03 electron. In our tests an imbalance of under 0.2 electron followed the gradient poorly. In a few test crystals an s electron was worth about +3.6 mm/s of shift, and a p electron −0.4."]}, "run_times": {"this_property": ["r²SCAN+rVV10 single point with electric field gradients (12 atoms, 90 k-points): 14 s on 16 vCPUs (Intel Xeon).", "r²SCAN+rVV10 single point (12 atoms, 90 k-points): 34 s on 16 vCPUs (Intel Xeon).", "Together these used 13 vCPU-minutes."]}}